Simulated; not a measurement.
{"formula": "BaCuSbTe3", "space_group": "P2_1/m", "property": "refractive index and optical absorption", "method": {"name": "r²SCAN+rVV10 by independent particles, moved to HSE06's gap, without excitons, local fields, phonons or spin–orbit coupling", "program": "dft", "known_error": "In our tests on 54 crystals with direct gaps over 1.2 eV, it missed the refractive index measured below the gap by 3% on average, while Abbe numbers were about a quarter too high, and absorption near the edge was often only half the measured."}, "notes": ["If p, d or f levels of Sb and Te form a band edge, spin–orbit coupling mixes them, which can brighten a weak or forbidden transition, though not one that parity forbids, and can shrink the spread between polarisations.", "The onsets share the error of HSE06's gap. In our tests on 80 compounds of Cu or Ag, HSE06 missed the measured gap by 0.35 eV on average, and was usually too narrow.", "Coordinates of k are in the reciprocal axes of the conventional cell.", "The remaining notes are on the crystal's structure and ground state.", "r²SCAN+rVV10 puts Cu's and Ag's filled d levels too high, so such a compound's gap is typically 0.6 to 1.1 eV too narrow, and can close.", "With spin–orbit coupling a gap in r²SCAN+rVV10 is usually too narrow, so it needn't be nearer the real one than the gap without."], "caution": "Some of these results are doubtful; see the notes after them.", "values": {"refractive_index_at_long_wavelengths": 3.48, "electronic_permittivity": 12.1, "refractive_index_at_589_nm": 4.57, "refractive_index_at_589_nm_by_polarisation": {"at 28° from a": 4.12, "along b": 4.56, "at 42° from c": 5.0}, "birefringence_at_long_wavelengths": 0.263, "birefringence_at_589_nm": 0.887, "abbe_number": null, "onset_of_direct_absorption_at_1_per_μm_eV": 1.51, "onset_above_band_gap_eV": 0.46, "onset_of_direct_absorption_at_10_per_μm_eV": 2.08, "direct_absorption_at_589_nm_per_μm": 11, "efficiency_of_an_ideal_solar_cell_0.5_μm_thick_by_direct_absorption_percent": 20.6}, "structure": {"cell": {"a": 9.437, "b": 4.387, "c": 9.653, "beta": 104.2}, "sites": [["Ba", "2e", 0.1794, 0.25, 0.2498], ["Cu", "2e", 0.0658, 0.25, 0.5717], ["Sb", "2e", 0.6642, 0.25, 0.1473], ["Te", "2e", 0.1156, 0.25, 0.8661], ["Te", "2e", 0.5533, 0.25, 0.8223], ["Te", "2e", 0.7832, 0.25, 0.4703]], "relaxed_in": "r²SCAN+rVV10", "starting_structure": "a calculated one from the Alexandria database"}, "ground_state": {"method": "r²SCAN+rVV10", "program": "dft", "energy_above_hull_meV_per_atom": 40, "magnetic_order": "none"}, "notes_on_the_results": {"notes": ["Every transition is moved up by 0.50 eV, which makes the least direct gap 1.12 eV, as in HSE06. The band gap in HSE06 is 1.05 eV, and without phonons nothing is absorbed between the two.", "The transition across r²SCAN+rVV10's least direct gap, at the zone-boundary point k = (0.5, 0, 0), is forbidden or nearly so: its Kane energy 2|p|²/m is under 0.01 eV. The first transition at that point whose mean Kane energy is 1 eV or more lies 1.24 eV higher.", "Direct absorption that is under 1 per μm, but can still matter in a thick piece, begins at the least direct gap of 1.12 eV.", "Some polarisation reaches 1 per μm at 1.41 eV, and at 1.78 eV all of them do, a spread of 0.38 eV. The first polarisation lies at 26° from a and the last at 14° from c, 88° apart.", "Up to 8 eV, the mean ε₂, smoothed by 0.1 eV, has a peak of 20 at 3.3 eV.", "Light of 589 nm lies above the direct gap, so the index there is the real part of a complex one, which we haven't tested and which can change fast with the wavelength. The mean index rises by 0.5350 from 656 to 486 nm, for an Abbe number of 6.7, which doesn't count, since the crystal absorbs at or near those wavelengths.", "Sunlight (AM1.5G) offers 45.6 mA/cm² above the band gap of 1.05 eV, of which a film 500 nm thick on a mirror, with no reflection at its front, absorbs 29.9 by direct transitions. With only the radiative loss of a perfect absorber with that gap, a film's efficiency would be 20.6%.", "Spin–orbit coupling, which is left out, narrows the least direct gap by 0.26 eV, and may move the onsets by as much."]}, "run_times": {"this_property": ["HSE06 single point with band energies (12 atoms, 48 k-points, bands at 2 k-points): 33 s on 32 vCPUs (Intel Xeon).", "HSE06 single point (12 atoms, 48 k-points): 24 s on 32 vCPUs (Intel Xeon).", "r²SCAN+rVV10 single point with independent-particle optics (12 atoms, 80 k-points, 170 bands, k·p interpolation between the k-points): 40 s on 16 vCPUs (AMD EPYC).", "r²SCAN+rVV10 single point with independent-particle optics (12 atoms, 80 k-points, 1 k-point for the optics, 30 empty bands): 25 s on 16 vCPUs (Intel Xeon).", "Together these used 48 vCPU-minutes."]}}